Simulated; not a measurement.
{"pair": "Zn–Ba", "atomic_numbers": [30, 56], "series": ["Short-range repulsion between Zn and another atom", "Short-range repulsion between Ba and another atom"], "about": "The energy of two neutral atoms as they're pushed together, over that of the separate atoms in the same method. It sets how an ion scatters and slows in plasma etching, sputtering and implantation. Each value is that of the lowest electronic state found with the nuclei at rest. A real collision can be too fast to stay in that state, and can eject electrons, and in a solid the neighbours change the last few eV.", "method": "All-electron calculations in PySCF, spin-unrestricted, with scalar relativity (spin-free X2C), Gaussian nuclei, density fitting and no spin–orbit coupling. The basis is Dyall's uncontracted all-electron triple-zeta one, to which we added even-tempered diffuse functions, and d and f functions in its gaps. It has no counterpoise correction. Of the functionals, r²SCAN is the main one, and only ωB97M-V has a term for dispersion.", "search": "At each distance r²SCAN searched the spins and the numbers of filled σ, π, δ and φ orbitals, in the like double-zeta basis, with real orbitals and the symmetry C2v. It moved one electron at a time, tried the neighbouring distances' configurations and orbitals, and tried opposite spins on the two atoms. The other methods ranked up to twelve of its configurations within 2 eV of its lowest, in that basis. Its own lowest few and each of theirs were then run in the triple-zeta basis, where each method gives its lowest. They all start from r²SCAN's orbitals, so they can miss a state that it puts higher or lacks, as where Hartree–Fock would part the two spins further, or slide into another of the same symmetry. No solution's stability was tested, so one may be a saddle point, and too high. For each free atom, up to eight within 2 eV were run in every method. A d-block atom was also run from every high-spin filling of its s and d orbitals, and of their hybrids. Under about 100 eV, Hartree–Fock then made a like search of its own for the pair, and gives the lower of its two results. MP2 and CCSD(T) weren't run on that search's states.", "correlated_methods": "CCSD(T) is unrestricted MP2 in the triple-zeta basis, plus the difference between CCSD(T) and MP2 in the double-zeta one, without its highest empty orbitals. For the pair it's the lowest over the configurations that are lowest in r²SCAN, ωB97M-V or MP2. A run with an amplitude over 0.6 has broken down, and isn't counted, for the pair or for an atom. CCSD(T) also needs the same Hartree–Fock determinant in both bases. So under 100 eV it isn't given where a jump in the difference between their MP2 correlation energies suggests otherwise, as at about 0.2% of points. MP2 and CCSD(T) correlate the outer 22 of the 86 electrons, and are given only at distances where a gap still lies between those and the rest. In MP2 tests of four heavy pairs that freeze shallow shells, that raised the repulsion by up to 4% at 20 to 110 eV, and by up to 16% at a few eV.", "formulas": "ZBL, Kr–C and Molière aren't calculations of this pair. They're the general screened Coulomb formulas that simulators of sputtering and implantation use, with the last two on Firsov's screening length, as in SDTrimSP's manual (Mutzke et al., report IPP 2019-02).", "numerical_checks": "A sample of 89 pairs was searched again, about twice as widely. Atoms with open d shells are the hardest to search, and there is one such atom in 39 of those pairs, and two in 14. Of the sample's 1845 distances, the second search was over 0.05 eV lower at 5 (at worst by 0.08 eV, for Mg–La at 2.2 Å, or 4% of its energy of 2.11 eV), and the first at 4 (at worst by 0.12 eV, for Br–Zr at 2 Å, or 7.1% of its energy of -1.67 eV). At 24 test geometries of 12 pairs, a much finer grid, exact integrals on the same density, and dropping fewer nearly dependent functions each moved r²SCAN's repulsion by at most 0.004 eV, and at most 0.7%.", "lab_check": "This sort of pair hasn't been checked against measurements, which we have only for pairs of noble gases. Pairs of noble gases missed our check against 26 curves of 14 pairs, which were fitted to the scattering of fast beams between 1954 and 1974, and mostly come from one review (Leonas, Sov. Phys. Usp. 15, 266 (1973)). At the middles of those curves, from 0.4 to 78 eV, r²SCAN's closest approach is off by a mean 5.4% (the mark was 5%, the signed mean is +3.7% and the worst 13%), CCSD(T)'s by 5.4% and the ZBL formula's by 9.7%. In its changes between pairs, of a mean 0.61 Å, r²SCAN is off by 21% (the mark was a third), with the right sign in 219 of the 222 over 0.1 Å.", "free_atoms_in_r²SCAN": {"Zn": {"spin": 0, "highest_filled_level_eV": -6.22}, "Ba": {"spin": 0, "highest_filled_level_eV": -3.21}}, "energies_eV": [{"distance_Å": 0.3, "r²SCAN": 9905.0, "LDA": 9880.8, "PBE0": 9899.7, "ωB97M-V": 9905.6, "Hartree–Fock": 9917.3, "ZBL": 10337.3, "Kr–C": 9824.7, "Molière": 10417.9}, {"distance_Å": 0.35, "r²SCAN": 6682.1, "LDA": 6662.4, "PBE0": 6679.0, "ωB97M-V": 6684.1, "Hartree–Fock": 6696.2, "ZBL": 6929.2, "Kr–C": 6577.4, "Molière": 7294.8}, {"distance_Å": 0.4, "r²SCAN": 4674.3, "LDA": 4658.3, "PBE0": 4672.3, "ωB97M-V": 4676.8, "Hartree–Fock": 4688.9, "ZBL": 4807.1, "Kr–C": 4546.5, "Molière": 5267.8}, {"distance_Å": 0.45, "r²SCAN": 3279.3, "LDA": 3267.5, "PBE0": 3278.2, "ωB97M-V": 3282.1, "Hartree–Fock": 3289.9, "MP2": 3288.1, "CCSD(T)": 3288.2, "ZBL": 3427.9, "Kr–C": 3224.9, "Molière": 3888.5}, {"distance_Å": 0.5, "r²SCAN": 2355.2, "LDA": 2345.4, "PBE0": 2354.6, "ωB97M-V": 2357.9, "Hartree–Fock": 2364.9, "MP2": 2363.2, "CCSD(T)": 2363.3, "ZBL": 2499.7, "Kr–C": 2337.0, "Molière": 2917.1}, {"distance_Å": 0.6, "r²SCAN": 1311.8, "LDA": 1304.6, "PBE0": 1312.0, "ωB97M-V": 1314.9, "Hartree–Fock": 1321.5, "MP2": 1319.3, "CCSD(T)": 1319.8, "ZBL": 1400.6, "Kr–C": 1292.0, "Molière": 1698.7}, {"distance_Å": 0.7, "r²SCAN": 773.5, "LDA": 768.0, "PBE0": 773.9, "ωB97M-V": 776.3, "Hartree–Fock": 782.6, "MP2": 780.5, "CCSD(T)": 780.8, "ZBL": 827.1, "Kr–C": 753.1, "Molière": 1020.8}, {"distance_Å": 0.8, "r²SCAN": 463.4, "LDA": 459.4, "PBE0": 464.3, "ωB97M-V": 466.2, "Hartree–Fock": 471.9, "MP2": 468.8, "CCSD(T)": 469.6, "ZBL": 507.8, "Kr–C": 456.3, "Molière": 627.0}, {"distance_Å": 0.9, "r²SCAN": 280.3, "LDA": 277.3, "PBE0": 281.3, "ωB97M-V": 282.8, "Hartree–Fock": 287.3, "MP2": 284.0, "CCSD(T)": 284.8, "ZBL": 321.5, "Kr–C": 284.5, "Molière": 391.3}, {"distance_Å": 1.0, "r²SCAN": 174.6, "LDA": 172.5, "PBE0": 175.7, "ωB97M-V": 176.8, "Hartree–Fock": 180.3, "MP2": 177.3, "CCSD(T)": 178.0, "ZBL": 208.7, "Kr–C": 181.2, "Molière": 247.4}, {"distance_Å": 1.1, "r²SCAN": 112.7, "LDA": 111.1, "PBE0": 113.8, "ωB97M-V": 114.7, "Hartree–Fock": 117.6, "MP2": 114.8, "CCSD(T)": 115.4, "ZBL": 138.5, "Kr–C": 117.3, "Molière": 157.9}, {"distance_Å": 1.2, "r²SCAN": 74.85, "LDA": 73.66, "PBE0": 75.9, "ωB97M-V": 76.7, "Hartree–Fock": 79.28, "MP2": 76.47, "CCSD(T)": 77.11, "ZBL": 93.73, "Kr–C": 76.9, "Molière": 101.7}, {"distance_Å": 1.3, "r²SCAN": 50.65, "LDA": 49.71, "PBE0": 51.65, "ωB97M-V": 52.35, "Hartree–Fock": 54.77, "MP2": 51.97, "CCSD(T)": 52.65, "ZBL": 64.56, "Kr–C": 50.9, "Molière": 65.92}, {"distance_Å": 1.4, "r²SCAN": 34.66, "LDA": 33.91, "PBE0": 35.62, "ωB97M-V": 36.25, "Hartree–Fock": 38.54, "MP2": 35.8, "CCSD(T)": 36.49, "ZBL": 45.19, "Kr–C": 33.95, "Molière": 43.0}, {"distance_Å": 1.5, "r²SCAN": 23.92, "LDA": 23.34, "PBE0": 24.84, "ωB97M-V": 25.42, "Hartree–Fock": 27.57, "MP2": 24.98, "CCSD(T)": 25.64, "ZBL": 32.1, "Kr–C": 22.79, "Molière": 28.18}, {"distance_Å": 1.6, "r²SCAN": 16.65, "LDA": 16.21, "PBE0": 17.53, "ωB97M-V": 18.07, "Hartree–Fock": 20.05, "MP2": 17.72, "CCSD(T)": 18.29, "ZBL": 23.12, "Kr–C": 15.37, "Molière": 18.56}, {"distance_Å": 1.8, "r²SCAN": 8.283, "LDA": 8.083, "PBE0": 9.086, "ωB97M-V": 9.599, "Hartree–Fock": 11.18, "MP2": 9.446, "CCSD(T)": 9.817, "ZBL": 12.42, "Kr–C": 7.088, "Molière": 8.138}, {"distance_Å": 2.0, "r²SCAN": 4.229, "LDA": 4.2, "PBE0": 4.943, "ωB97M-V": 5.448, "Hartree–Fock": 6.669, "MP2": 5.453, "CCSD(T)": 5.668, "ZBL": 6.938, "Kr–C": 3.312, "Molière": 3.613}, {"distance_Å": 2.2, "r²SCAN": 2.178, "LDA": 2.272, "PBE0": 2.801, "ωB97M-V": 3.301, "Hartree–Fock": 4.205, "MP2": 3.39, "CCSD(T)": 3.514, "ZBL": 3.998, "Kr–C": 1.564, "Molière": 1.62}, {"distance_Å": 2.4, "r²SCAN": 1.139, "LDA": 1.252, "PBE0": 1.686, "ωB97M-V": 2.157, "Hartree–Fock": 2.612, "MP2": 2.111, "CCSD(T)": 2.252, "ZBL": 2.359, "Kr–C": 0.745, "Molière": 0.733}, {"distance_Å": 2.6, "r²SCAN": 0.576, "LDA": 0.614, "PBE0": 0.962, "ωB97M-V": 1.367, "Hartree–Fock": 1.597, "MP2": 1.34, "CCSD(T)": 1.45, "ZBL": 1.417, "Kr–C": 0.357, "Molière": 0.334}, {"distance_Å": 2.8, "r²SCAN": 0.192, "LDA": 0.306, "PBE0": 0.554, "ωB97M-V": 0.958, "Hartree–Fock": 1.008, "MP2": 0.915, "CCSD(T)": 0.989, "ZBL": 0.863, "Kr–C": 0.172, "Molière": 0.153}, {"distance_Å": 3.0, "r²SCAN": 0.019, "LDA": 0.089, "PBE0": 0.372, "ωB97M-V": 0.545, "Hartree–Fock": 0.696, "MP2": 0.674, "CCSD(T)": 0.563, "ZBL": 0.531, "Kr–C": 0.084, "Molière": 0.07}, {"distance_Å": 3.25, "r²SCAN": -0.025, "LDA": -0.136, "PBE0": 0.131, "ωB97M-V": 0.229, "Hartree–Fock": 0.548, "MP2": 0.431, "CCSD(T)": 0.266, "ZBL": 0.293, "Kr–C": 0.034, "Molière": 0.027}], "closest_approach": {"about": "The turning point of a head-on collision with that energy in the centre-of-mass frame, by interpolating each method's energies.", "values": [{"energy_eV": 1, "distance_Å": {"r²SCAN": 2.44, "LDA": 2.466, "PBE0": 2.586, "ωB97M-V": 2.78, "Hartree–Fock": 2.804, "MP2": 2.749, "CCSD(T)": 2.795, "ZBL": 2.74, "Kr–C": 2.32, "Molière": 2.321}, "formulas'_errors_in_%_of_r²SCAN's_distance": {"ZBL": 12.3, "Kr–C": -4.9, "Molière": -4.9}, "of_the_methods_but_Hartree–Fock": {"spread_in_%_of_r²SCAN's_distance": 14.5, "against_ZBL": "they disagree on the sign"}}, {"energy_eV": 3, "distance_Å": {"r²SCAN": 2.103, "LDA": 2.108, "PBE0": 2.175, "ωB97M-V": 2.243, "Hartree–Fock": 2.342, "MP2": 2.251, "CCSD(T)": 2.27, "ZBL": 2.308, "Kr–C": 2.026, "Molière": 2.046}, "formulas'_errors_in_%_of_r²SCAN's_distance": {"ZBL": 9.7, "Kr–C": -3.7, "Molière": -2.7}, "of_the_methods_but_Hartree–Fock": {"spread_in_%_of_r²SCAN's_distance": 7.9, "against_ZBL": "all stop the atoms closer together"}}, {"energy_eV": 10, "distance_Å": {"r²SCAN": 1.745, "LDA": 1.737, "PBE0": 1.77, "ωB97M-V": 1.786, "Hartree–Fock": 1.841, "MP2": 1.781, "CCSD(T)": 1.794, "ZBL": 1.873, "Kr–C": 1.711, "Molière": 1.75}, "formulas'_errors_in_%_of_r²SCAN's_distance": {"ZBL": 7.3, "Kr–C": -2.0, "Molière": 0.3}, "of_the_methods_but_Hartree–Fock": {"spread_in_%_of_r²SCAN's_distance": 3.2, "against_ZBL": "all stop the atoms closer together"}}, {"energy_eV": 30, "distance_Å": {"r²SCAN": 1.439, "LDA": 1.433, "PBE0": 1.447, "ωB97M-V": 1.453, "Hartree–Fock": 1.474, "MP2": 1.449, "CCSD(T)": 1.455, "ZBL": 1.52, "Kr–C": 1.431, "Molière": 1.485}, "formulas'_errors_in_%_of_r²SCAN's_distance": {"ZBL": 5.7, "Kr–C": -0.5, "Molière": 3.2}, "of_the_methods_but_Hartree–Fock": {"spread_in_%_of_r²SCAN's_distance": 1.6, "against_ZBL": "all stop the atoms closer together"}}, {"energy_eV": 100, "distance_Å": {"r²SCAN": 1.129, "LDA": 1.125, "PBE0": 1.131, "ωB97M-V": 1.133, "Hartree–Fock": 1.14, "MP2": 1.133, "CCSD(T)": 1.135, "ZBL": 1.183, "Kr–C": 1.138, "Molière": 1.204}, "formulas'_errors_in_%_of_r²SCAN's_distance": {"ZBL": 4.8, "Kr–C": 0.8, "Molière": 6.7}, "of_the_methods_but_Hartree–Fock": {"spread_in_%_of_r²SCAN's_distance": 0.9, "against_ZBL": "all stop the atoms closer together"}}, {"energy_eV": 300, "distance_Å": {"r²SCAN": 0.886, "LDA": 0.884, "PBE0": 0.887, "ωB97M-V": 0.888, "Hartree–Fock": 0.891, "MP2": 0.889, "CCSD(T)": 0.889, "ZBL": 0.916, "Kr–C": 0.889, "Molière": 0.958}, "formulas'_errors_in_%_of_r²SCAN's_distance": {"ZBL": 3.3, "Kr–C": 0.3, "Molière": 8.1}, "of_the_methods_but_Hartree–Fock": {"spread_in_%_of_r²SCAN's_distance": 0.6, "against_ZBL": "all stop the atoms closer together"}}, {"energy_eV": 1000, "distance_Å": {"r²SCAN": 0.651, "LDA": 0.649, "PBE0": 0.651, "ωB97M-V": 0.651, "Hartree–Fock": 0.652, "MP2": 0.652, "CCSD(T)": 0.652, "ZBL": 0.663, "Kr–C": 0.646, "Molière": 0.704}, "formulas'_errors_in_%_of_r²SCAN's_distance": {"ZBL": 1.9, "Kr–C": -0.6, "Molière": 8.2}, "of_the_methods_but_Hartree–Fock": {"spread_in_%_of_r²SCAN's_distance": 0.4, "against_ZBL": "all stop the atoms closer together"}}, {"energy_eV": 3000, "distance_Å": {"r²SCAN": 0.4631, "LDA": 0.4626, "PBE0": 0.4631, "ωB97M-V": 0.4632, "Hartree–Fock": 0.4636, "MP2": 0.4634, "CCSD(T)": 0.4634, "ZBL": 0.4707, "Kr–C": 0.461, "Molière": 0.495}, "formulas'_errors_in_%_of_r²SCAN's_distance": {"ZBL": 1.6, "Kr–C": -0.5, "Molière": 6.9}, "of_the_methods_but_Hartree–Fock": {"spread_in_%_of_r²SCAN's_distance": 0.2, "against_ZBL": "all stop the atoms closer together"}}]}, "momentum_transfer_cross_section": {"about": "The classical scattering integral of 1 − cos θ over the impact area, at that energy in the centre-of-mass frame, by our own quadrature. A calculated curve counts only where it's positive, so the pair's attraction is left out. The nuclear stopping is the energy that the moving atom loses to one at rest, integrated over the impact area, and so is that area times half its loss in a head-on collision. It's for the elements' mean masses, and leaves out electronic stopping.", "values": [{"energy_eV": 100, "area_Å²": {"r²SCAN": 4.64, "LDA": 4.6, "PBE0": 4.66, "ωB97M-V": 4.68, "MP2": 4.66, "CCSD(T)": 4.68, "ZBL": 5.11, "Kr–C": 4.68, "Molière": 5.17}, "formulas'_errors_in_%_of_r²SCAN's_area": {"ZBL": 10.1, "Kr–C": 0.8, "Molière": 11.4}, "nuclear_stopping": {"Zn on Ba": {"energy_in_the_laboratory_eV": 148, "eV_Å²": {"r²SCAN": 299.0, "ZBL": 330.0}}, "Ba on Zn": {"energy_in_the_laboratory_eV": 310, "eV_Å²": {"r²SCAN": 629.0, "ZBL": 692.0}}}}, {"energy_eV": 300, "area_Å²": {"r²SCAN": 2.89, "LDA": 2.88, "PBE0": 2.9, "ωB97M-V": 2.9, "MP2": 2.91, "CCSD(T)": 2.91, "ZBL": 3.13, "Kr–C": 2.94, "Molière": 3.37}, "formulas'_errors_in_%_of_r²SCAN's_area": {"ZBL": 8.2, "Kr–C": 1.6, "Molière": 16.5}, "nuclear_stopping": {"Zn on Ba": {"energy_in_the_laboratory_eV": 443, "eV_Å²": {"r²SCAN": 560.0, "ZBL": 606.0}}, "Ba on Zn": {"energy_in_the_laboratory_eV": 930, "eV_Å²": {"r²SCAN": 1180.0, "ZBL": 1270.0}}}}, {"energy_eV": 1000, "area_Å²": {"r²SCAN": 1.63, "LDA": 1.62, "PBE0": 1.63, "ωB97M-V": 1.63, "MP2": 1.64, "CCSD(T)": 1.64, "ZBL": 1.7, "Kr–C": 1.62, "Molière": 1.91}, "formulas'_errors_in_%_of_r²SCAN's_area": {"ZBL": 4.4, "Kr–C": -0.9, "Molière": 17.2}, "nuclear_stopping": {"Zn on Ba": {"energy_in_the_laboratory_eV": 1476, "eV_Å²": {"r²SCAN": 1050.0, "ZBL": 1100.0}}, "Ba on Zn": {"energy_in_the_laboratory_eV": 3100, "eV_Å²": {"r²SCAN": 2210.0, "ZBL": 2310.0}}}}, {"energy_eV": 3000, "area_Å²": {"r²SCAN": 0.862, "LDA": 0.86, "PBE0": 0.862, "ωB97M-V": 0.863, "MP2": 0.864, "CCSD(T)": 0.864, "ZBL": 0.895, "Kr–C": 0.855, "Molière": 1.01}, "formulas'_errors_in_%_of_r²SCAN's_area": {"ZBL": 3.8, "Kr–C": -0.8, "Molière": 16.8}, "nuclear_stopping": {"Zn on Ba": {"energy_in_the_laboratory_eV": 4428, "eV_Å²": {"r²SCAN": 1670.0, "ZBL": 1730.0}}, "Ba on Zn": {"energy_in_the_laboratory_eV": 9301, "eV_Å²": {"r²SCAN": 3500.0, "ZBL": 3640.0}}}}]}, "electronic_states": {"about": "In r²SCAN. The screening is the energy as a share of the bare nuclei's repulsion. The spin is the excess of electrons with one spin over those with the other, or 2S. Where S² is well over S(S + 1), the determinant mixes several spin states, and its spin needn't be the true ground state's. Other methods' spins are given where their lowest configuration's differs. A dipole is positive if the second atom's end is. The next configuration's energy is over the lowest's, and is given only where one that was run lies within 1 eV. It has to differ in its numbers of σ, π, δ or φ electrons, or of doubly filled orbitals.", "values": [{"distance_Å": 0.3, "screening": 0.123, "electrons": "32 σ, 36 π, 14 δ, 4 φ", "spin": 0, "S²": 1.0, "highest_filled_level_eV": -2.81, "dipole_D": 0.71, "spin_in_other_methods": {"LDA": 2, "PBE0": 2, "ωB97M-V": 2, "Hartree–Fock": 2}, "next_configuration_eV": 0.69, "starts_tried": 15}, {"distance_Å": 0.35, "screening": 0.0967, "electrons": "32 σ, 36 π, 14 δ, 4 φ", "spin": 0, "S²": 1.0, "highest_filled_level_eV": -2.97, "dipole_D": 0.68, "spin_in_other_methods": {"LDA": 2, "PBE0": 2, "ωB97M-V": 2, "Hartree–Fock": 2}, "next_configuration_eV": 0.75, "starts_tried": 18}, {"distance_Å": 0.4, "screening": 0.0773, "electrons": "32 σ, 36 π, 14 δ, 4 φ", "spin": 0, "S²": 1.0, "highest_filled_level_eV": -2.29, "dipole_D": 0.4, "spin_in_other_methods": {"LDA": 2, "PBE0": 2, "ωB97M-V": 2, "Hartree–Fock": 2}, "next_configuration_eV": 0.69, "starts_tried": 17}, {"distance_Å": 0.45, "screening": 0.061, "electrons": "33 σ, 36 π, 14 δ, 3 φ", "spin": 4, "S²": 6.0, "highest_filled_level_eV": -3.44, "dipole_D": -0.07, "starts_tried": 30}, {"distance_Å": 0.5, "screening": 0.0487, "electrons": "34 σ, 36 π, 14 δ, 2 φ", "spin": 4, "S²": 6.01, "highest_filled_level_eV": -4.1, "dipole_D": -1.2, "starts_tried": 27}, {"distance_Å": 0.6, "screening": 0.0325, "electrons": "35 σ, 37 π, 14 δ", "spin": 4, "S²": 6.0, "highest_filled_level_eV": -3.02, "dipole_D": 2.52, "spin_in_other_methods": {"LDA": 2, "ωB97M-V": 2}, "next_configuration_eV": 0.07, "starts_tried": 27}, {"distance_Å": 0.7, "screening": 0.0224, "electrons": "36 σ, 36 π, 14 δ", "spin": 2, "S²": 2.01, "highest_filled_level_eV": -3.02, "dipole_D": 1.27, "next_configuration_eV": 0.08, "starts_tried": 24}, {"distance_Å": 0.8, "screening": 0.0153, "electrons": "36 σ, 38 π, 12 δ", "spin": 2, "S²": 2.04, "highest_filled_level_eV": -3.17, "dipole_D": 2.26, "next_configuration_eV": 0.48, "starts_tried": 20}, {"distance_Å": 0.9, "screening": 0.0104, "electrons": "36 σ, 38 π, 12 δ", "spin": 2, "S²": 2.03, "highest_filled_level_eV": -3.2, "dipole_D": 3.07, "starts_tried": 18}, {"distance_Å": 1.0, "screening": 0.00722, "electrons": "36 σ, 38 π, 12 δ", "spin": 2, "S²": 2.02, "highest_filled_level_eV": -3.32, "dipole_D": 4.22, "starts_tried": 18}, {"distance_Å": 1.1, "screening": 0.00512, "electrons": "36 σ, 38 π, 12 δ", "spin": 2, "S²": 2.02, "highest_filled_level_eV": -3.42, "dipole_D": 5.2, "starts_tried": 19}, {"distance_Å": 1.2, "screening": 0.00371, "electrons": "36 σ, 38 π, 12 δ", "spin": 2, "S²": 2.02, "highest_filled_level_eV": -3.47, "dipole_D": 5.92, "starts_tried": 19}, {"distance_Å": 1.3, "screening": 0.00272, "electrons": "36 σ, 38 π, 12 δ", "spin": 2, "S²": 2.02, "highest_filled_level_eV": -3.46, "dipole_D": 6.41, "starts_tried": 19}, {"distance_Å": 1.4, "screening": 0.00201, "electrons": "36 σ, 38 π, 12 δ", "spin": 2, "S²": 2.02, "highest_filled_level_eV": -3.42, "dipole_D": 6.73, "starts_tried": 18}, {"distance_Å": 1.5, "screening": 0.00148, "electrons": "36 σ, 38 π, 12 δ", "spin": 2, "S²": 2.02, "highest_filled_level_eV": -3.34, "dipole_D": 6.93, "next_configuration_eV": 0.97, "starts_tried": 18}, {"distance_Å": 1.6, "screening": 0.0011, "electrons": "36 σ, 38 π, 12 δ", "spin": 2, "S²": 2.02, "highest_filled_level_eV": -3.24, "dipole_D": 7.05, "next_configuration_eV": 0.94, "starts_tried": 18}, {"distance_Å": 1.8, "screening": 0.000616, "electrons": "36 σ, 38 π, 12 δ", "spin": 2, "S²": 2.02, "highest_filled_level_eV": -3.0, "dipole_D": 7.16, "next_configuration_eV": 0.9, "starts_tried": 17}, {"distance_Å": 2.0, "screening": 0.00035, "electrons": "36 σ, 38 π, 12 δ", "spin": 2, "S²": 2.02, "highest_filled_level_eV": -2.74, "dipole_D": 7.25, "next_configuration_eV": 0.69, "starts_tried": 16}, {"distance_Å": 2.2, "screening": 0.000198, "electrons": "36 σ, 38 π, 12 δ", "spin": 2, "S²": 2.02, "highest_filled_level_eV": -2.52, "dipole_D": 7.39, "next_configuration_eV": 0.42, "starts_tried": 16}, {"distance_Å": 2.4, "screening": 0.000113, "electrons": "36 σ, 38 π, 12 δ", "spin": 2, "S²": 2.03, "highest_filled_level_eV": -2.34, "dipole_D": 7.56, "next_configuration_eV": 0.16, "starts_tried": 18}, {"distance_Å": 2.6, "screening": 6.19e-05, "electrons": "37 σ, 37 π, 12 δ", "spin": 2, "S²": 2.01, "highest_filled_level_eV": -2.91, "dipole_D": 1.45, "next_configuration_eV": 0.08, "starts_tried": 19}, {"distance_Å": 2.8, "screening": 2.23e-05, "electrons": "37 σ, 37 π, 12 δ", "spin": 2, "S²": 2.01, "highest_filled_level_eV": -2.9, "dipole_D": 1.64, "spin_in_other_methods": {"MP2": 0, "CCSD(T)": 0}, "next_configuration_eV": 0.31, "starts_tried": 18}, {"distance_Å": 3.0, "screening": 2.41e-06, "electrons": "37 σ, 37 π, 12 δ", "spin": 2, "S²": 2.01, "highest_filled_level_eV": -2.75, "dipole_D": 1.94, "spin_in_other_methods": {"LDA": 0, "ωB97M-V": 0, "MP2": 0, "CCSD(T)": 0}, "next_configuration_eV": 0.2, "starts_tried": 18}, {"distance_Å": 3.25, "screening": -3.41e-06, "electrons": "37 σ, 37 π, 12 δ", "spin": 2, "S²": 2.01, "highest_filled_level_eV": -2.59, "dipole_D": 2.25, "spin_in_other_methods": {"LDA": 0, "PBE0": 0, "ωB97M-V": 0, "MP2": 0, "CCSD(T)": 0}, "next_configuration_eV": 0.01, "starts_tried": 18}]}, "convergence_with_the_basis": [{"distance_Å": 0.45, "r²SCAN_eV": {"double_zeta": 3342.5, "triple_zeta": 3279.3, "quadruple_zeta": 3261.1}, "triple_over_quadruple_in_%": 0.6}, {"distance_Å": 0.9, "r²SCAN_eV": {"double_zeta": 285.8, "triple_zeta": 280.3, "quadruple_zeta": 279.6}, "triple_over_quadruple_in_%": 0.2}, {"distance_Å": 1.4, "r²SCAN_eV": {"double_zeta": 35.41, "triple_zeta": 34.66, "quadruple_zeta": 34.5}, "triple_over_quadruple_in_%": 0.5}, {"distance_Å": 2.2, "r²SCAN_eV": {"double_zeta": 2.269, "triple_zeta": 2.178, "quadruple_zeta": 2.146}, "triple_over_quadruple_in_%": 1.5}], "against_VASP": {"about": "How close VASP's PAW files can come. These are other runs than those above: r²SCAN without spin and with Fermi smearing of 0.3 eV, for the pair and its atoms, so that both codes treat spin and occupations alike. The values are free energies. VASP had its PBE-made files, a cubic box of 11 Å and the stated cutoff. Its error is against PySCF with all electrons, and includes those of its frozen cores, its overlapping spheres, its cutoff and its box, and that of PySCF's basis. The box's reached 3.5% in tests with Cs, at 3 eV. VASP's error is given as a percentage only where the all-electron repulsion is over 3 eV. A null is a run that didn't converge or finish, as VASP's may not where its spheres overlap far.", "values": [{"distance_Å": 1.0, "all_electrons_eV": 174.9, "VASP_eV": {"Zn and Ba_sv at 400 eV": 253.0, "Zn_sv_GW and Ba_sv_GW at 900 eV": 215.0}, "error_in_%": {"Zn and Ba_sv at 400 eV": 44.7, "Zn_sv_GW and Ba_sv_GW at 900 eV": 23.0}}, {"distance_Å": 1.1, "all_electrons_eV": 113.0, "VASP_eV": {"Zn and Ba_sv at 400 eV": 170.9, "Zn_sv_GW and Ba_sv_GW at 900 eV": 133.6}, "error_in_%": {"Zn and Ba_sv at 400 eV": 51.3, "Zn_sv_GW and Ba_sv_GW at 900 eV": 18.3}}, {"distance_Å": 1.2, "all_electrons_eV": 75.11, "VASP_eV": {"Zn and Ba_sv at 400 eV": 114.9, "Zn_sv_GW and Ba_sv_GW at 900 eV": 83.92}, "error_in_%": {"Zn and Ba_sv at 400 eV": 53.0, "Zn_sv_GW and Ba_sv_GW at 900 eV": 11.7}}, {"distance_Å": 1.3, "all_electrons_eV": 50.89, "VASP_eV": {"Zn and Ba_sv at 400 eV": 76.6, "Zn_sv_GW and Ba_sv_GW at 900 eV": 53.98}, "error_in_%": {"Zn and Ba_sv at 400 eV": 50.5, "Zn_sv_GW and Ba_sv_GW at 900 eV": 6.1}}, {"distance_Å": 1.4, "all_electrons_eV": 34.88, "VASP_eV": {"Zn and Ba_sv at 400 eV": 50.57, "Zn_sv_GW and Ba_sv_GW at 900 eV": 35.77}, "error_in_%": {"Zn and Ba_sv at 400 eV": 45.0, "Zn_sv_GW and Ba_sv_GW at 900 eV": 2.6}}, {"distance_Å": 1.5, "all_electrons_eV": 24.12, "VASP_eV": {"Zn and Ba_sv at 400 eV": 33.25, "Zn_sv_GW and Ba_sv_GW at 900 eV": 24.36}, "error_in_%": {"Zn and Ba_sv at 400 eV": 37.9, "Zn_sv_GW and Ba_sv_GW at 900 eV": 1.0}}, {"distance_Å": 1.6, "all_electrons_eV": 16.82, "VASP_eV": {"Zn and Ba_sv at 400 eV": 21.97, "Zn_sv_GW and Ba_sv_GW at 900 eV": 16.92}, "error_in_%": {"Zn and Ba_sv at 400 eV": 30.6, "Zn_sv_GW and Ba_sv_GW at 900 eV": 0.6}}, {"distance_Å": 1.8, "all_electrons_eV": 8.412, "VASP_eV": {"Zn and Ba_sv at 400 eV": 10.09, "Zn_sv_GW and Ba_sv_GW at 900 eV": 8.484}, "error_in_%": {"Zn and Ba_sv at 400 eV": 19.9, "Zn_sv_GW and Ba_sv_GW at 900 eV": 0.9}}, {"distance_Å": 2.0, "all_electrons_eV": 4.305, "VASP_eV": {"Zn and Ba_sv at 400 eV": 4.976, "Zn_sv_GW and Ba_sv_GW at 900 eV": 4.365}, "error_in_%": {"Zn and Ba_sv at 400 eV": 15.6, "Zn_sv_GW and Ba_sv_GW at 900 eV": 1.4}}, {"distance_Å": 2.2, "all_electrons_eV": 2.163, "VASP_eV": {"Zn and Ba_sv at 400 eV": 2.482, "Zn_sv_GW and Ba_sv_GW at 900 eV": 2.218}}]}, "run_times": ["a free atom's levels in PySCF, in r²SCAN and then Hartree–Fock, to choose its frozen core, 2 runs (1 atoms): 3 to 6 s each on 16 vCPUs (AMD EPYC).", "all-electron runs of a free atom in PySCF: a search of its configurations in r²SCAN, and then LDA, PBE0, ωB97M-V, Hartree–Fock, MP2 and CCSD(T), 2 runs (1 atoms): 11 to 113 s each on 16 vCPUs (AMD EPYC).", "all-electron runs of the pair at each distance in PySCF: a search of its configurations in r²SCAN, and then LDA, PBE0, ωB97M-V, Hartree–Fock, MP2 and CCSD(T) (2 atoms): 6,085 s on 32 vCPUs (AMD EPYC).", "a search of the pair's configurations, in all-electron Hartree–Fock in PySCF (2 atoms): 5,714 s on 16 vCPUs (Intel Xeon).", "all-electron r²SCAN single points without spin in PySCF, of the pair and its atoms (2 atoms): 137 s on 16 vCPUs (AMD EPYC)."]}